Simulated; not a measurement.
{"formula": "(NH4)2CuCl4·2H2O", "space_group": "P4_2/mnm", "property": "refractive index and optical absorption", "method": {"name": "r²SCAN+rVV10 by independent particles, moved to HSE06's gap, without excitons, local fields, phonons or spin–orbit coupling", "program": "dft", "known_error": "We have no test on magnets, and in our tests on 54 other crystals with direct gaps over 1.2 eV, it missed the refractive index measured below the gap by 3% on average."}, "notes": ["The onsets share the error of HSE06's gap. In our tests on nine magnetic oxides of copper, HSE06's gap was always wider than the measured one, by 1.4 eV on average.", "The remaining notes are on the crystal's structure and ground state.", "r²SCAN binds monovalent Cu in oxides too weakly against divalent Cu and the metal, by about 0.1 eV for each Cu atom in our test against measurement. So it makes Cu₂O unstable against CuO and Cu, though the real one is stable. r²SCAN binds monovalent Cu in halides too weakly against divalent Cu and the metal, by 0.3 to 0.5 eV for each Cu atom in our tests against measurement. So it makes the real CuCl, CuBr and CuI unstable, and halides with less Cu too stable.", "Without a U, the gap in r²SCAN+rVV10 of a compound with moments on an open d shell can be several times too narrow.", "r²SCAN+rVV10 can choose the wrong magnetic order, or give one to a crystal that really has none."], "caution": "Some of these results are doubtful; see the notes after them.", "structure": {"cell": {"a": 7.432, "c": 7.836}, "sites": [["N", "4d", 0, 0.5, 0.25], ["H", "8j", 0.0762, 0.0762, 0.3204], ["H", "16k", 0.075, 0.4154, 0.1746], ["Cu", "2a", 0, 0, 0], ["O", "4e", 0, 0, 0.2469], ["Cl", "4f", 0.218, 0.218, 0], ["Cl", "4g", 0.2775, 0.7225, 0]], "relaxed_in": "r²SCAN+rVV10", "starting_structure": "a calculated one from the Materials Project"}, "values": {"refractive_index_at_long_wavelengths": 1.68, "electronic_permittivity": 2.81, "refractive_index_at_589_nm": 1.71, "refractive_index_at_589_nm_by_polarisation": {"across c": 1.71, "along c": 1.7}, "birefringence_at_long_wavelengths": 0.014, "birefringence_at_589_nm": 0.013, "abbe_number": 26, "onset_of_direct_absorption_at_1_per_μm_eV": 3.45, "onset_above_band_gap_eV": 0.18, "onset_of_direct_absorption_at_10_per_μm_eV": 3.56, "direct_absorption_at_589_nm_per_μm": 0, "efficiency_of_an_ideal_solar_cell_0.5_μm_thick_by_direct_absorption_percent": 1.3}, "measured": ["Measured: refractive index 1.64 (powder, at 589 nm, along c, grain immersion in white light).", "Measured: refractive index 1.671 (at 589 nm, in the basal plane).", "Measured: refractive index 1.641 (at 589 nm, along c).", "Measured: refractive index 1.668 (powder, at 589 nm, in the basal plane, grain immersion in white light)."], "ground_state": {"method": "r²SCAN+rVV10", "program": "dft", "energy_above_hull_meV_per_atom": 6, "magnetic_order": "ferromagnetic"}, "notes_on_the_results": {"notes": ["Every transition is moved up by 2.06 eV, which makes the least direct gap 3.43 eV, as in HSE06. The band gap in HSE06 is 3.27 eV, and without a phonon or the flip of a spin nothing is absorbed between the two.", "The transition across r²SCAN+rVV10's least direct gap, at Γ, is forbidden or nearly so: its Kane energy 2|p|²/m is under 0.01 eV. No transition at that point up to 3.0 eV higher has a mean Kane energy of 1 eV.", "The polarisations' onsets lie close together: their spread, from where one reaches 1 per μm to where all do, is 0.04 eV.", "Up to 10 eV, the mean ε₂, smoothed by 0.1 eV, has 5 peaks, of which the lowest in energy and the most prominent are 0.89 at 3.6 eV, 1.2 at 4.4 eV, 0.51 at 5.4 eV and 1.9 at 6.0 eV.", "The shift exceeds the gap that it corrects, so the strength of the absorption near the edge is uncertain. Where that absorption is strong, the index is uncertain too, even at long wavelengths. In a magnet one shift for all transitions is crude, and those within an ion's own shell, which colour many such crystals, are missing.", "The remaining notes are on the crystal's structure and ground state.", "The crystal lies 6 meV per atom above another structure of this formula, one from the Materials Project in space group Pm."]}, "run_times": {"this_property": ["HSE06 single point with band energies (42 atoms, 3×3×3 k-mesh, bands at 6 k-points, spin-polarised): 49 s on 16 vCPUs (AMD EPYC).", "r²SCAN+rVV10 single point with independent-particle optics (42 atoms, 128 k-points, 186 bands, k·p interpolation between the k-points, spin-polarised): 61 s on 16 vCPUs (AMD EPYC).", "r²SCAN+rVV10 single point with independent-particle optics (42 atoms, 128 k-points, 1 k-point for the optics, 51 empty bands, spin-polarised): 54 s on 16 vCPUs (AMD EPYC).", "Together these used 44 vCPU-minutes."]}}